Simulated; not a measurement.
{"material": "amorphous Ge₁₈Sb₆Te₇₆", "family": "selector and phase-change alloys", "design": {"base": "Te", "second": "Sb", "second_percent": 6, "third": "Ge", "third_percent": 18, "fourth": null, "fourth_percent": 0}, "nominal_atomic_percent": {"Ge": 18.0, "Sb": 6.0, "Te": 76.0}, "method": "A learned potential (a NEP) cooled 6 melts of about 100 atoms (starting temperature 1200 K) at 0.7 K/ps, under 0.3 GPa, and another, PET-MAD, annealed them. r²SCAN+rVV10 then relaxed each glass's atoms and volume at 0 K. The melts were cooled under a load, which was chosen to bring six trial glasses near their measured densities. So fast a quench leaves more disorder than a real glass has, and the composition may really crystallise or unmix. VASP then calculated the cells in r²SCAN+rVV10 at one k-point, without spin. A cell counts as relaxed if no force is over 0.15 eV/Å. A learned potential proposes how the ions follow a strain or a field, and directions in which it slides are pinned. That can leave one cell's modulus a fifth too high. The moduli are Voigt's averages, an upper bound. Neighbours are counted within 0.4 Å of the sum of their covalent radii but not across four-membered rings, and their means are over the atoms. The mean bond length averages each kind of bond's median. The formation energy is from the elements' crystals and molecules, whose runs had their own cutoff and k-meshes, with no correction. The electrons' responses are plain r²SCAN's. The spectrum is of independent electrons on a finer mesh, with the empty bands raised by HSE06's shift. Tauc's line is fitted where α is 100,000 to 400,000 per cm. The index is at 1550 nm, from that spectrum alone. The index leaves out the defects' absorption, below the Tauc gap or under 0.25 eV in r²SCAN. A nearly gapless cell's index can be a fifth from the others'.", "check_against_measurements": {"summary": "Against measurements on chalcogenide films and glasses, this method's mean error, and its root-mean-square error in a change, were: density 3% low and 4% (32 cases, and 1 with no value); Young's modulus 14% low and 20% (32 cases); index 7% high and 11% (18 cases); dielectric constant κ 4% high and 24% (8 cases, and 2 with no value); Tauc gap 22% low and 29% (27 cases). Over amorphous materials of all sorts, they were 1% high and 2% for 50 bond lengths, and 1% high and 13% for 53 coordination numbers. Between like materials the Tauc gap did no better than predicting no change. There were too few cases to judge dielectric constant κ. No formation energy or thermal conductivity was compared.", "properties": {"density": {"bar": "met", "least_change_taken_as_resolved": "10%"}, "Young's modulus": {"bar": "missed, with an error in a change of 20%, against a bar of 13% and 44% for predicting no change", "least_change_taken_as_resolved": "22%"}, "refractive index": {"bar": "missed, with an error in a change of 11%, against a bar of 3.5% and 22% for predicting no change", "least_change_taken_as_resolved": "13%"}, "mean bond length": {"bar": "missed, with an error in a change of 2.7% among films, against a bar of 2% and 22% for predicting no change", "least_change_taken_as_resolved": "4%"}, "mean coordination number": {"bar": "missed, with an error in a change of 13% (15% among films), against a bar of 10% and 69% for predicting no change", "least_change_taken_as_resolved": "17%"}}, "failed": {"Tauc gap, between like materials": "an error in a change of 29%, against a bar of 9% and 24% for predicting no change"}}, "remarks": ["Tauc's line is fitted to the cells' mean r²SCAN spectrum of independent electrons, raised by that much, where α is 100,000 to 400,000 cm⁻¹."], "density_g_per_cm3": {"mean": 5.534, "standard_error": 0.024, "cells": 6}, "youngs_modulus_gpa": {"mean": 18.816, "standard_error": 0.579, "cells": 6}, "refractive_index": {"mean": 4.52, "standard_error": 0.049, "cells": 4}, "tauc_gap_ev": {"mean": 0.641, "standard_error": 0.038, "cells": 4}, "mean_coordination": {"mean": 2.553, "standard_error": 0.018, "cells": 6}, "mean_bond_length_angstrom": {"mean": 2.748, "standard_error": 0.004, "cells": 6}, "formation_energy_ev_per_atom": {"mean": 0.068, "standard_error": 0.003, "cells": 6}, "reuss_lower_bound_on_youngs_modulus_gpa": 16.403, "neighbours": {"Ge": {"Ge": {"number": 0.093, "median_distance_angstrom": 2.541}, "Te": {"number": 3.639, "median_distance_angstrom": 2.647}}, "Sb": {"Ge": {"number": 0.028, "median_distance_angstrom": 2.751}, "Te": {"number": 3.306, "median_distance_angstrom": 2.899}}, "Te": {"Ge": {"number": 0.862, "median_distance_angstrom": 2.647}, "Sb": {"number": 0.261, "median_distance_angstrom": 2.899}, "Te": {"number": 1.088, "median_distance_angstrom": 2.838}}}, "spectrum": {"note": "Near and below the gap it includes the defect states that so fast a quench leaves.", "photon_energy_ev": [0.1, 0.6, 1.1, 1.6, 2.1, 2.6, 3.1, 3.6], "epsilon_2": [0.0, 9.684, 7.863, 15.121, 18.206, 17.842, 14.843, 12.14]}, "notes_on_the_results": {"remarks": ["Cell 1 gave no response to a field. Its gap in r²SCAN is under 0.25 eV, which is too narrow for a finite field.", "Cell 3 gave no response to a field. Its gap in r²SCAN is under 0.25 eV, which is too narrow for a finite field.", "Cell 4 gave no response to a field. Its gap in r²SCAN is under 0.25 eV, which is too narrow for a finite field.", "HSE06's highest filled and lowest empty levels at Γ, which may be a defect's, lie 0.28, 0.97, 0.29, 0.25 eV apart in the cells. It puts the six levels on each side of the gap 0.28 eV further apart, on average, than r²SCAN does.", "The cells' own indices are 4.496, 4.568, 4.403, 4.665, and those cells' mean density is 5.542 g/cm³.", "These cells' mean spectrum absorbs at the index's wavelength (α is about 50,000 cm⁻¹), so that figure is the real part."]}, "run_times": ["melt and quench on a learned NEP in LAMMPS, and an anneal on PET-MAD-S 1.6, 6 runs (100 atoms): 865 to 1,266 s each on 4 vCPUs (AMD EPYC).", "r²SCAN+rVV10 relaxation in VASP, 6 runs (100 atoms): 814 to 3,491 s each on 16 vCPUs (AMD EPYC, Intel Xeon).", "r²SCAN response to a field in VASP, with no result, 3 runs: 111 to 132 s each on 16 vCPUs (AMD EPYC).", "r²SCAN+rVV10 elastic constants in VASP, 6 runs (100 atoms): 870 to 1,744 s each on 16 vCPUs (AMD EPYC, Intel Xeon).", "HSE06 levels in VASP, 4 runs (100 atoms): 203 to 310 s each on 16 vCPUs (AMD EPYC, Intel Xeon).", "r²SCAN optical spectrum in VASP, 4 runs (100 atoms): 535 to 845 s each on 16 vCPUs (AMD EPYC, Intel Xeon).", "r²SCAN response to a field in VASP (100 atoms): 2,861 s on 16 vCPUs (Intel Xeon).", "r²SCAN+rVV10 force constants in VASP (100 atoms): 859 s on 16 vCPUs (AMD EPYC)."]}